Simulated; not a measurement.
{"formula": "TlBa2CuO5", "space_group": "P4/mmm", "property": "orbital make-up of the electronic states", "method": {"name": "r²SCAN, with Löwdin's projections of the states", "program": "our DFT code", "known_error": "In our tests on 61 crystals, our DFT code and VASP agreed within 0.05 eV on a centre and 1 point on a share nine times in ten, but another choice of orbitals often changes a share by 10 to 60% of itself, and typically moves a centre by 0.1 eV, or by 0.3 for an early metal's d and 0.7 for a metal's p."}, "notes": ["Our DFT code projects the states on free atoms' orbitals, made orthogonal by Löwdin's method, and our own script averages over energy, so counts and shares are approximate.", "A shell's centre is the mean energy of the middle 80% of its filled states, over all its element's atoms, and its marks are the means around their 10% and 90% points. Its count includes its share of the bonds, so a formally empty shell has one too.", "What a shell has below the lowest energy that is counted, as in the 2s bands of N, O and F, is left out, so its count can be short.", "Energies are from the Fermi level, and states are counted down to −12 eV, or −17 for Tl 6s and Ba 5p. A shell may have gaps between its marks, so its centre is a mean and needn't be a level. Weight in a distant band can pull a mark far out, and the centre too.", "Densities of states are of both spins, and are converged to about 5%, except beside narrow peaks and in dips. Those at the Fermi level are averaged over about 0.1 eV, so beside a steep edge they take in its tail.", "The rest of the states lies in shells that aren't named, such as most elements' outer s, or in no orbital, as between the atoms. Most metals' empty p shells aren't projected on, so their neighbours' counts and shares take in part of that weight.", "The empty d shell of Ba is projected on for the shares, and not for the counts.", "The d shell of Ba is wide enough to take in part of the neighbours' states, so its weight at the Fermi level can be too high.", "These states are calculated without spin–orbit coupling, which would split Ba 5p and Tl 6p.", "The remaining notes are on the crystal's structure and ground state.", "r²SCAN binds monovalent Cu in oxides too weakly against divalent Cu and the metal, by about 0.1 eV for each Cu atom in our test against measurement. So it makes Cu₂O unstable against CuO and Cu, though the real one is stable.", "Without a U, r²SCAN can turn an insulating oxide or halide with moments into a metal.", "r²SCAN can give a metal moments that are too large, or that the real one lacks, and can choose the wrong order."], "caution": "The crystal's structure or ground state is in some doubt; see the notes after the results.", "values": {"filled_shells": {"Tl 6s": {"electrons_per_atom": 1.0, "centre_eV": -5.0, "lower_mark_eV": -5.6, "upper_mark_eV": -3.8}, "Tl 6p": {"electrons_per_atom": 0.8, "centre_eV": -2.28, "lower_mark_eV": -5.4, "upper_mark_eV": -1.0}, "Ba 5p": {"electrons_per_atom": 5.9, "centre_eV": -10.27, "lower_mark_eV": -10.9, "upper_mark_eV": -8.7}, "Cu 3d": {"electrons_per_atom": 9.1, "centre_eV": -2.76, "lower_mark_eV": -4.8, "upper_mark_eV": -0.8}, "O 2p": {"electrons_per_atom": 5.1, "centre_eV": -1.79, "lower_mark_eV": -5.1, "upper_mark_eV": -0.4}}, "states_at_the_fermi_level_per_eV_per_atom": 0.38, "mean_states_per_eV_per_atom_in_ranges_from_the_fermi_level": {"−1.5 to 0 eV": 1.18, "−0.3 to 0 eV": 0.71, "0 to 0.3 eV": 0.24, "0 to 1.5 eV": 0.11}, "shares_at_the_fermi_level_percent": {"O 2p": 82, "Cu 3d": 10, "Ba 5d": 1, "Tl 6p": 1, "the rest": 6}, "states_at_the_fermi_level_per_eV_per_atom_of_its_element": {"Tl 6s": 0.005, "Tl 6p": 0.021, "Ba 5d": 0.018, "Cu 3d": 0.36, "O 2p": 0.56}}, "structure": {"cell": {"a": 3.776, "c": 9.682}, "sites": [["Tl", "1a", 0, 0, 0], ["Ba", "2h", 0.5, 0.5, 0.2817], ["Cu", "1b", 0, 0, 0.5], ["O", "1c", 0.5, 0.5, 0], ["O", "2e", 0, 0.5, 0.5], ["O", "2g", 0, 0, 0.2116]], "relaxed_in": "r²SCAN", "starting_structure": "a calculated one from the Materials Project"}, "ground_state": {"method": "r²SCAN", "program": "our DFT code", "energy_above_hull_meV_per_atom": 67, "magnetic_order": "ferromagnetic", "kind_of_order_is_decided_in_this_method": false}, "notes_on_the_results": {"notes": ["Within 1.5 eV of the Fermi level the density of states, per eV and atom and averaged over about 0.1 eV, is highest (1.65) at −0.40 eV. It stays above half of that from −2.12 to −0.18 eV, which reaches beyond those 1.5 eV. Within 1.5 eV of the Fermi level it is lowest (0.050) at the upper end of that range.", "The remaining notes are on the crystal's structure and ground state.", "The magnetic order is undecided, since the lowest states are too close to rank with confidence."]}, "run_times": {"this_property": ["Our DFT code, r²SCAN single point with density of states, 4 runs (9 atoms, 2,023-point k-mesh for the density of states, spin-polarised): from 32 s (400 k-points) to 49 s (1,176 k-points) on 16 vCPUs (AMD EPYC), summing to 2.8 min.", "Of these, the runs added for the analysis of the shells (methods run: r²SCAN) used 22 vCPU-minutes.", "Of these, the runs added for the analysis of the Fermi level (methods run: r²SCAN) used 22 vCPU-minutes.", "A calculation may also rest on runs that weren't added for it."]}}